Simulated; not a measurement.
{"formula": "Zr2FeCo", "space_group": "Fm-3m", "property": "relaxed structure and formation energy", "method": {"name": "r²SCAN", "program": "dft", "known_error": "On magnetic metals in our tests, it missed measured formation enthalpies by 0.08 eV per atom and volumes by 2% on average. Its competing phases and elements may have used any of our builds. Put on one zero, their energies agreed within 0.13 meV per atom in nine of ten, but about one magnetic run in fifty ended in another state."}, "notes": ["A learned potential took the relaxation's first steps, and DFT finished it. No distortion of lower symmetry was looked for, except any that an order of spins or orbitals brings, so the crystal may be unstable against one.", "The hull is built from a list of measured and predicted phases of these elements, in the same method. Most of those were relaxed by a learned potential and then loosely by DFT, which in a few left the potential's cell as it was.", "In our tests the cohesive energies of 22 transition metals missed by 0.4 eV per atom on average, and a compound carries its elements' errors in proportion.", "The states at the Fermi level are averaged over about 0.1 eV.", "The formation energy is relative to ω-Zr (lower in r²SCAN than its usual form), ferromagnetic bcc Fe and ferromagnetic fcc Co (lower in r²SCAN than its usual form).", "r²SCAN puts the magnetic metals Cr, Fe and Co too low in energy beside many of their compounds, so one that has been made can seem unstable, most of all where that element is among its competing phases. In our tests, the formation energies of CoSb, Co₂P, Zr₂Co, HfCo₂, FeGe, FeSi and Cr₃Si lay about 0.1 to 0.2 eV per atom above measured ones, but those of Pt's alloys with Cr or Fe (CrPt₃, FePt, FePt₃ and Fe₃Pt) lay about as far below.", "r²SCAN can give a metal moments that are too large, or that the real one lacks, and can choose the wrong order."], "values": {"formation_energy_eV_per_atom": -0.185, "energy_above_hull_meV_per_atom": 48, "cohesive_energy_eV_per_atom": 5.38, "band_gap_eV": 0.0, "states_at_fermi_level_per_eV_per_atom": 0.49, "unenhanced_sommerfeld_coefficient_mJ_per_K2_per_mol_of_atoms": 1.14, "density_g_per_cm3": 7.53, "volume_Å3_per_atom": 16.38, "magnetic_order": "ferromagnetic", "kind_of_order_is_decided_in_this_method": true, "net_moment_μB_per_formula_unit": 1.29, "dimensions_of_bonding": 3, "is_polar": false, "nearest_neighbours_Å": {"Zr–Co": 2.77, "Zr–Fe": 2.77}, "neighbours": {"Zr": "4 Fe at 2.77 Å, 4 Co at 2.77 Å and 6 Zr at 3.20 Å", "Fe": "8 Zr at 2.77 Å and 6 Co at 3.20 Å", "Co": "8 Zr at 2.77 Å and 6 Fe at 3.20 Å"}, "lowest_mixture_of_other_formulas": [{"formula": "ZrCo", "space_group": "Pm-3m", "share_of_atoms": 0.5, "formation_energy_eV_per_atom": -0.318, "structure_is_from": "the Materials Project"}, {"formula": "ZrFe2", "space_group": "Fd-3m", "share_of_atoms": 0.375, "formation_energy_eV_per_atom": -0.199, "structure_is_from": "the Materials Project"}, {"formula": "Zr", "share_of_atoms": 0.125}], "energy_above_that_mixture_meV_per_atom": 48}, "structure": {"cell": {"a": 6.399}, "sites": [["Zr", "8c", 0.25, 0.25, 0.25], ["Fe", "4a", 0, 0, 0], ["Co", "4b", 0.5, 0.5, 0.5]], "relaxed_in": "r²SCAN", "before_relaxation": {"source": "a calculated one from the Alexandria database", "space_group": "Fm-3m", "cell": {"a": 6.377}, "sites": [["Zr", "8c", 0.25, 0.25, 0.25], ["Fe", "4a", 0, 0, 0], ["Co", "4b", 0.5, 0.5, 0.5]]}}, "notes_on_the_results": {"notes": ["Learned potentials relaxed some other structures of this formula and put them higher, and DFT didn't calculate them. The nearest is in space group Amm2, and is estimated to lie about 140 meV per atom higher.", "The relaxed crystal is itself among the listed phases, one built by analogy with a form of Zr₂CoOs."]}, "run_times": {"relaxation_and_ground_state": ["The learned potential PET-OMat, first guess at the structure, which DFT may not use (4 atoms): 8 s on 4 vCPUs (AMD EPYC).", "r²SCAN single point, 4 runs (4 atoms, spin-polarised): from 7 s (5×5×5 k-mesh) to 16 s (864 k-points, light settings) on 4 vCPUs (AMD EPYC), summing to 45 s.", "r²SCAN relaxation (4 atoms, 9×9×9 k-mesh, spin-polarised, 5 steps): 13 s on 4 vCPUs (AMD EPYC).", "r²SCAN relaxation, 2 runs (spin-polarised): 8 s (4 atoms, 15×15×15 k-mesh, 4 steps) and 8 s (8 atoms, 256 k-points, 5 steps) on 16 vCPUs (AMD EPYC).", "r²SCAN single point, 12 runs: from 5 s (4 atoms, 9×9×9 k-mesh, light settings) to 47 s (8 atoms, 432 k-points, spin-polarised, light settings) on 4 vCPUs (AMD EPYC), summing to 4.0 min.", "r²SCAN single point, 3 runs (16 atoms, 216 k-points, spin-polarised, light settings): 13 to 19 s each on 16 vCPUs (AMD EPYC), summing to 46 s.", "r²SCAN single point with band energies (4 atoms, 15×15×15 k-mesh, bands at 132 k-points, spin-polarised): 22 s on 4 vCPUs (AMD EPYC).", "Together these used 38 vCPU-minutes."]}}